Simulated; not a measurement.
{"formula": "CeNi2Al3", "space_group": "P6/mmm", "property": "relaxed structure and ground state", "method": {"name": "LDA", "program": "dft", "in_general": "The crystal is relaxed with density functional theory in a plane-wave PAW code, using LDA, the local density approximation, with spin. DFT starts from a learned potential's guess (PET-MAD or PET-OMat) where that lies near the starting structure, and from the starting structure too where the guess goes far. A few collinear magnetic orders are tried wherever a moment survives, and the relaxation keeps the starting symmetry unless such an order lowers it. All this is at 0 K, for perfectly ordered crystals, without zero-point energy, spin–orbit coupling, a Hubbard U or long-range dispersion forces.", "caveats": ["Its PAW files were made for PBE, and in tests two programs' LDA formation energies typically differed by 0.01 eV per atom, and by 0.02 in oxides."]}, "notes": ["Ce's 4f electrons are in the valence. Functionals often place such levels poorly, and we haven't tested LDA on them."], "structure": {"cell": {"a": 5.187, "c": 3.954}, "sites": [["Ce", "1a", 0, 0, 0], ["Ni", "2c", "1/3", "2/3", 0], ["Al", "3g", 0.5, 0, 0.5]], "relaxed_in": "LDA", "starting_structure": "a calculated one from the Materials Project", "before_relaxation": {"space_group": "P6/mmm", "cell": {"a": 5.25, "c": 4.016}, "sites": [["Ce", "1a", 0, 0, 0], ["Ni", "2c", "1/3", "2/3", 0], ["Al", "3g", 0.5, 0, 0.5]]}}, "values": {"volume_Å3_per_atom": 15.36, "density_g_per_cm3": 6.1, "formation_energy_eV_per_atom": -0.58, "band_gap_eV": 0.0, "magnetic_order": "none"}, "notes_on_the_results": {"notes": ["Relaxed CeNi₂Al₃: space group P6/mmm, 6 atoms in the primitive cell, 15.36 Å³ per atom, 6.10 g/cm³", "Neighbours: Ce has 6 Ni at 2.99 Å, 12 Al at 3.26 Å and 2 Ce at 3.95 Å. Ni has 6 Al at 2.48 Å, 3 Ni at 2.99 Å and 3 Ce at 2.99 Å. Al has 4 Ni at 2.48 Å, 4 Al at 2.59 Å and 4 Ce at 3.26 Å [icosahedron].", "Formation energy: −0.580 eV per atom, from fcc Ce (space group Fm-3m), ferromagnetic fcc Ni (space group Fm-3m) and fcc Al (space group Fm-3m).", "Magnetism: no moments. No lower state came from starting with parallel or opposed spins.", "Band gap (LDA): none, so it is a metal. The density of states at the Fermi level, averaged over about 0.1 eV, is 0.83 per eV per atom."]}, "run_times": {"this_calculation": ["LDA single point, 17 runs: from 2 s (6 atoms, 441 k-points, light settings) to 46 s (12 atoms, 240 k-points, spin-polarised, light settings) on 4 vCPUs (AMD EPYC), summing to 3.8 min.", "LDA relaxation (6 atoms, 490 k-points, 4 steps): 8 s on 4 vCPUs (AMD EPYC).", "LDA single point with band energies (6 atoms, 640 k-points, bands at 213 k-points): 7 s on 4 vCPUs (AMD EPYC).", "Together these used 16 vCPU-minutes."]}}